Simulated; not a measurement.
{"formula": "InTi4Te8", "space_group": "R-3m", "property": "relaxed structure and formation energy", "method": {"name": "r²SCAN+rVV10", "program": "dft"}, "notes": ["A learned potential took the relaxation's first steps, and DFT finished it. No distortion of lower symmetry was looked for, except any that an order of spins or orbitals brings, so the crystal may be unstable against one.", "The values with spin–orbit coupling rest on a further run, with no atom moved and the spins started along c. All the others leave it out.", "The hull is built from a list of measured and predicted phases of these elements, in the same method. Most of those were relaxed by a learned potential and then loosely by DFT, which in a few left the potential's cell as it was.", "In our tests the cohesive energies of 22 transition metals missed by 0.4 eV per atom on average, and a compound carries its elements' errors in proportion.", "The states at the Fermi level are averaged over about 0.1 eV.", "A label such as Ti1 counts that element's sites, in the structure's order.", "The formation energy is relative to fcc In, ω-Ti (lower in r²SCAN+rVV10 than its usual form) and trigonal Te.", "Our list of phases has no other structure of this formula, so none was compared."], "caution": "Some of these results are doubtful; see the notes after them.", "values": {"formation_energy_eV_per_atom": -0.744, "energy_above_hull_meV_per_atom": 44, "cohesive_energy_eV_per_atom": 4.0, "band_gap_eV": 0.0, "states_at_fermi_level_per_eV_per_atom": 0.45, "unenhanced_sommerfeld_coefficient_mJ_per_K2_per_mol_of_atoms": 1.06, "density_g_per_cm3": 5.71, "volume_Å3_per_atom": 29.69, "magnetic_order": "ferromagnetic", "kind_of_order_is_decided_in_this_method": true, "net_moment_μB_per_formula_unit": 0.82, "formation_energy_with_spin_orbit_eV_per_atom": -0.738, "band_gap_with_spin_orbit_eV": 0.0, "dimensions_of_bonding": 3, "is_polar": false, "nearest_neighbours_Å": {"Ti–Te": 2.77, "In–Te": 3.07}, "neighbours": {"In": "6 Te at 3.07 Å [InTe₆ octahedron, angles 78 to 102°]", "Ti1": "6 Te at 2.77 Å [TiTe₆ octahedron, angles 87 to 93°]", "Ti2": "6 Te (2 at 2.78 and 4 at 2.79 Å) [TiTe₆ octahedron, angles 87 to 93°]", "Te1": "3 Ti at 2.78 Å", "Te2": "3 Ti (1 at 2.77 and 2 at 2.79 Å) and 1 In at 3.07 Å"}, "shortest_distances_of_other_pairs_Å": {"Ti–Ti": 3.83}, "lowest_mixture_of_other_formulas": [{"formula": "Ti5Te8", "space_group": "C2/m", "share_of_atoms": 0.5, "formation_energy_eV_per_atom": -0.867, "structure_is_from": "the Materials Project"}, {"formula": "TiTe2", "space_group": "P-3m1", "share_of_atoms": 0.346, "formation_energy_eV_per_atom": -0.83, "structure_is_from": "the Materials Project"}, {"formula": "InTe", "space_group": "R3m", "share_of_atoms": 0.154, "formation_energy_eV_per_atom": -0.439, "structure_is_by_analogy": true}], "energy_above_that_mixture_meV_per_atom": 44}, "structure": {"cell": {"a": 7.654, "c": 22.822}, "sites": [["In", "3a", 0, 0, 0], ["Ti", "3b", 0, 0, 0.5], ["Ti", "9d", 0.5, 0, 0.5], ["Te", "6c", 0, 0, 0.2409], ["Te", "18h", 0.1654, 0.8346, 0.5738]], "relaxed_in": "r²SCAN+rVV10", "before_relaxation": {"source": "a calculated one from the Alexandria database", "space_group": "R-3m", "cell": {"a": 7.605, "c": 24.661}, "sites": [["In", "3a", 0, 0, 0], ["Ti", "3b", 0, 0, 0.5], ["Ti", "9d", 0.5, 0, 0.5], ["Te", "6c", 0, 0, 0.2363], ["Te", "18h", 0.1659, 0.8341, 0.5696]]}}, "notes_on_the_results": {"notes": ["Through its 6 Te, In shares edges with 6 Ti, and corners with 6 Ti. Through its 6 Te, Ti1 shares edges with 6 Ti, and corners with 6 In. Through its 6 Te, Ti2 shares edges with 2 In and 6 Ti.", "DFT often gives a metal weak moments that the real one lacks, so this one's may not be real.", "Its states at the Fermi level have no value with spin–orbit coupling, since the ground state and the further runs with it and without it don't all have the same net moment, which may or may not be the coupling's doing."], "on_the_method": {"known_error": "On compounds with a large volume per atom in our tests, it missed measured formation enthalpies by 0.06 eV per atom and volumes by 1.7% on average. Its competing phases and elements may have used any of our builds. Put on one zero, their energies agreed within 0.13 meV per atom in nine of ten, but about one magnetic run in fifty ended in another state."}}, "run_times": {"relaxation_and_ground_state": ["The learned potential PET-MAD, first guess at the structure, which DFT may not use (13 atoms): 10 s on 4 vCPUs (Intel Xeon).", "r²SCAN+rVV10 single point, 3 runs (13 atoms): from 13 s (5×5×5 k-mesh, light settings) to 17 s (4×4×4 k-mesh, spin-polarised, light settings) on 4 vCPUs (AMD EPYC), summing to 47 s.", "r²SCAN+rVV10 single point, 13 runs: from 9 s (13 atoms, 245 k-points) to 32 s (26 atoms, 64 k-points, spin-polarised, light settings) on 16 vCPUs (AMD EPYC), summing to 3.6 min.", "r²SCAN+rVV10 relaxation, 6 runs: from 16 s (13 atoms, 245 k-points, 5 steps) to 44 s (13 atoms, 100 k-points, spin-polarised, 8 steps) on 16 vCPUs (AMD EPYC), summing to 3.1 min.", "r²SCAN+rVV10 single point (26 atoms, 64 k-points, spin-polarised, light settings): 2.5 min on 16 vCPUs (AMD EPYC).", "r²SCAN+rVV10 single point with band energies (13 atoms, 245 k-points, bands at 90 k-points, spin-polarised): 43 s on 16 vCPUs (AMD EPYC).", "r²SCAN+rVV10 single point with density of states (13 atoms, 4×4×4 k-mesh, 8×8×8 k-mesh for the density of states, spin-polarised): 18 s on 16 vCPUs (AMD EPYC).", "r²SCAN+rVV10+SOC single point with density of states (13 atoms, 4×4×4 k-mesh, 8×8×8 k-mesh for the density of states): 68 s on 16 vCPUs (AMD EPYC).", "Together these used 3.1 vCPU-hours."]}}